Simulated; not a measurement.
{"formula": "Zr2N2Se", "space_group": "P6_3/mmc", "property": "band gap", "method": {"name": "HSE06, without phonons or spin–orbit coupling, but for the values that name the coupling", "program": "dft", "known_error": "In our tests on 150 semiconductors to which it gave 1 to 4 eV, HSE06 missed the measured gap by 0.3 eV on average, and was up to about 1 eV too narrow in ionic ones."}, "caution": "The crystal's structure or ground state is in some doubt; see the notes after the results.", "values": {"band_gap_eV": 1.15, "gap_type": "indirect", "valence_top_at": "Γ", "conduction_bottom_at": "K", "least_direct_gap_eV": 2.49, "least_direct_gap_at": "K", "band_gap_with_spin_orbit_eV": 1.13}, "structure": {"cell": {"a": 3.653, "c": 13.259}, "sites": [["Zr", "4f", "1/3", "2/3", 0.0982], ["N", "4f", "1/3", "2/3", 0.5658], ["Se", "2b", 0, 0, 0.25]], "relaxed_in": "r²SCAN", "starting_structure": "a calculated one from the Materials Project"}, "ground_state": {"method": "r²SCAN", "program": "dft", "energy_above_hull_meV_per_atom": 0, "band_gap_eV": 0.67, "magnetic_order": "none"}, "notes_on_the_results": {"notes": ["The gap with spin–orbit coupling is HSE06's, less the 0.02 eV that the coupling takes from the gap in r²SCAN on this structure.", "The remaining notes are on the crystal's structure and ground state.", "Learned potentials relaxed some other structures of this formula and put them higher, and DFT didn't calculate them, so one may still be lower."]}, "run_times": {"this_property": ["HSE06 single point with band energies (10 atoms, 128 k-points, bands at 1 k-point): 44 s on 16 vCPUs (AMD EPYC).", "r²SCAN+SOC single point with band energies (10 atoms, 128 k-points, with a search for the band edges): 26 s on 16 vCPUs (AMD EPYC).", "Together these used 19 vCPU-minutes.", "Of these, the runs added for a study of the band edges with spin–orbit coupling used 6.9 vCPU-minutes."]}}